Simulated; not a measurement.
{"formula": "Sr3Sn2MoO9", "space_group": "C2/m", "property": "orbital make-up of the electronic states", "method": {"name": "r²SCAN+U (U = 2.7 eV on Mo), with Löwdin's projections of the states", "program": "our DFT code", "known_error": "In our tests on eleven compounds of Cr to Ni, VASP's U, which acts on other orbitals than our DFT code's, gave the d states 1 to 9 points more of the valence edge, in one made the lowest empty state another band's, and moved the d states' centre up by up to 0.4 eV and the anion's p down by up to 0.6 in the five where those were compared, while another choice of orbitals often changes a share by 10 to 60% of itself."}, "notes": ["Our DFT code projects the states on free atoms' orbitals, made orthogonal by Löwdin's method, and our own script averages over energy, so counts and shares are approximate.", "A shell's centre is the mean energy of the middle 80% of its filled states, over all its element's atoms, and its marks are the means around their 10% and 90% points. Its count includes its share of the bonds, so a formally empty shell has one too.", "What a shell has below the lowest energy that is counted, as in the 2s bands of N, O and F, is left out, so its count can be short.", "Energies are from the valence-band top, and states are counted down to −12 eV, or −17 for Sn 5s. A shell may have gaps between its marks, so its centre is a mean and needn't be a level. Weight in a distant band can pull a mark far out, and the centre too.", "The U lowers the filled states of the shell that it acts on and raises the empty ones, so these figures depend on its size.", "The shares of the highest filled and the lowest empty state are means over any states that are degenerate with them. Those within 0.3 eV can differ, since a flatter band nearby can outweigh that state.", "The rest of the states lies in shells that aren't named, such as most elements' outer s, or in no orbital, as between the atoms. Most metals' empty p shells aren't projected on, so their neighbours' counts and shares take in part of that weight.", "The empty d shell of Sr is projected on for the shares, and not for the counts.", "The d shell of Sr is wide enough to take in part of the neighbours' states, so its weight in the filled states can be too high.", "These states are calculated without spin–orbit coupling, which would split Sn 5p.", "The remaining notes are on the crystal's structure and ground state.", "The gap in r²SCAN+U may be too narrow, but a U on Mo or W can also open a gap in a crystal that is really a metal.", "r²SCAN+U can choose the wrong magnetic order, or give one to a crystal that really has none.", "With a U, an order of the d orbitals can distort a crystal far more than it really does."], "caution": "The crystal's structure or ground state is in some doubt; see the notes after the results.", "structure": {"cell": {"a": 9.942, "b": 5.701, "c": 7.032, "beta": 90.5}, "sites": [["Sr", "2a", 0, 0, 0], ["Sr", "4i", 0.3337, 0, 0.6717], ["Sn", "4i", 0.3367, 0, 0.1692], ["Mo", "2c", 0, 0, 0.5], ["O", "2b", 0, 0.5, 0], ["O", "4e", 0.25, 0.25, 0], ["O", "4i", 0.1865, 0, 0.361], ["O", "8j", 0.0637, 0.2464, 0.6798]], "relaxed_in": "r²SCAN+U (U = 2.7 eV on Mo)", "starting_structure": "a calculated one from the Alexandria database"}, "values": {"filled_shells": {"Sn 5s": {"electrons_per_atom": 0.6, "centre_eV": -8.22, "lower_mark_eV": -9.2, "upper_mark_eV": -6.1}, "Sn 5p": {"electrons_per_atom": 0.9, "centre_eV": -5.48, "lower_mark_eV": -6.9, "upper_mark_eV": -3.3}, "Mo 4d": {"electrons_per_atom": 3.8, "centre_eV": -3.93, "lower_mark_eV": -6.3, "upper_mark_eV": -0.1}, "O 2p": {"electrons_per_atom": 5.2, "centre_eV": -3.52, "lower_mark_eV": -6.2, "upper_mark_eV": -2.0}}, "shares_within_0.3_eV_of_the_valence_band_top_percent": {"Mo 4d": 50, "O 2p": 43, "Sr 4d": 3, "Sn 5p": 1, "the rest": 3}, "shares_within_0.3_eV_of_the_conduction_band_bottom_percent": {"Mo 4d": 70, "O 2p": 21, "Sr 4d": 4, "Sn 5p": 1, "the rest": 4}, "shares_of_the_highest_filled_state_percent": {"O 2p": 48, "Mo 4d": 47, "Sr 4d": 2, "Sn 5p": 1, "the rest": 3}, "shares_of_the_lowest_empty_state_percent": {"Mo 4d": 70, "O 2p": 17, "Sr 4d": 5, "Sn 5p": 2, "the rest": 5}}, "ground_state": {"method": "r²SCAN+U", "program": "our DFT code", "energy_above_hull_meV_per_atom": 42, "magnetic_order": "antiferromagnetic"}, "notes_on_the_results": {"notes": ["The remaining notes are on the crystal's structure and ground state.", "The crystal's relaxation began in space group P-3m1 with 15 atoms in the primitive cell, and didn't keep that symmetry.", "The electrons with a U may settle in several states, and this is the lowest that a search found in this cell."]}, "run_times": {"this_property": ["Our DFT code, r²SCAN+U single point with density of states, 2 runs (30 atoms, 5×5×5 k-mesh, 11×11×11 k-mesh for the density of states, spin-polarised): 3.5 to 5.8 min each on 16 vCPUs (AMD EPYC).", "Of these, the runs added for the analysis of the shells (methods run: r²SCAN+U) used 57 vCPU-minutes.", "Of these, the runs added for the analysis of the band edges (methods run: r²SCAN+U) used 92 vCPU-minutes.", "A calculation may also rest on runs that weren't added for it."]}}